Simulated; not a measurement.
{"guest": "N", "face": "RuAl(110)", "about": "N on the face and between the atoms under it. That bears on whether it gathers at the face of a growing film of RuAl, or is buried in it. The face was cut from the crystal with a = 2.99 Å, with Al and Ru outermost. In r²SCAN+rVV10 a thinner clean slab has a lower magnetic state, which isn't used.", "coverage": "1 N atom in the cell, or 1.3 on each nm²", "method": "Plane-wave PAW DFT in VASP 6.6.1, with its usual datasets at 450 eV. rev-vdW-DF2 made the structures, from the proposals of the learned potential PET-MAD. RPBE, BEEF-vdW and r²SCAN+rVV10 are single points on those, with all lengths scaled to each one's own lattice. The face is an ideal one, in a small cell with no other defect, and energies are electronic unless they say otherwise. The slab is Al36Ru36, 10.6 Å thick with its lowest 24 atoms held, in a cell of 0.76 nm² by 24.1 Å. Its k-mesh is 3×3 for structures and 4×4 shifted for energies, which are extrapolated from a Gaussian smearing of 0.2 eV, and have a dipole correction. The slab's runs have no spin, and each state was tested for a magnet from one start in rev-vdW-DF2. Against rev-vdW-DF2's, lengths are +1.0% in RPBE, +0.6% in BEEF-vdW, -0.4% in r²SCAN+rVV10. A depth is measured from the surface that a ball of radius 4 Å traces as it rolls over the film's nuclei. An atom is on the face where that is negative, shallow down to 2.15 Å, and deep from there to 4.3 Å.", "search": "PET-MAD relaxed 137 starts of the atom, on the face and under it, and found 13 minima that leave the other atoms on their sites. DFT relaxed the lowest few of each zone. A zone's state is the lowest that ended there. Any structure in which whole planes of the film had slid was set aside, even if lower, since these values are for the unfaulted film. PET-MAD then tried 18 bands between near minima, and 48 pushes of the atom. A top is the highest saddle that DFT converged on the lowest route that was found between two states, and was followed down on both sides. A route may begin at any site on the face whose depth is less than −0.8 Å, since moves along the face are taken to be easier. A lower state or route may exist, and a hop this near the face needn't have the bulk's barrier.", "known_errors": ["Our check against measurements, mostly quoted ones, had only lone atoms in pure metals, with no halogen and only two on a lattice site. It added the interstitials' zero-point energies. For the deepest H's energy against the enthalpy of solution in the bulk, in 14 cases (H), rev-vdW-DF2 was off by a mean 0.11 eV (24% of their mean size), and by 21% in the changes between them, which met our mark. The first figure is 42% in RPBE, 52% in BEEF-vdW and 23% in r²SCAN+rVV10. For the face's state against the deepest, beside the enthalpy of segregation, in 15 cases (C, S, Si and H), rev-vdW-DF2 was off by a mean 0.29 eV (23% of their mean size), and by 56% in the changes between them, which missed our mark. The first figure is 25% in RPBE, 25% in BEEF-vdW and 30% in r²SCAN+rVV10. Those on a lattice site were off by 0.70 eV (50%) and 0.75 eV (79%), against measurements that we had marked beforehand as weak.", "For the barriers against measured ones, most of which are of diffusion in the bulk and were set beside the inner hop's, in 15 cases (C, H, N and O), rev-vdW-DF2 was off by a mean 0.24 eV (18% of their mean size), and by 34% in the changes between them, which missed our mark. The first figure is 17% in RPBE, 19% in BEEF-vdW and 19% in r²SCAN+rVV10.", "In random samples, the differences between a case's states and tops moved by a mean 0.01 eV (1% of their mean size) and at most 0.10 eV, in 174 cases, with two more k-points each way in rev-vdW-DF2. Lone atoms' formation energies then moved by a mean 0.01 eV (1% of their mean size) and at most 0.14 eV, in 171 cases. The Bader charges' grid wasn't tested.", "Our DFT code, a second code with its own datasets, differed on the energies between states and tops by a mean 0.02 eV (1% of their mean size) and at most 0.14 eV, in 122 cases, and in r²SCAN+rVV10 by a mean 0.02 eV (1% of their mean size) and at most 0.15 eV, in 122 cases. It didn't repeat the formation energies.", "On lattice sites, a larger slab moved those differences in rev-vdW-DF2 by a mean 0.11 eV (13% of their mean size) and at most 0.53 eV, in 18 cases, and the formation energies by a mean 0.09 eV (5% of their mean size) and at most 0.59 eV, in 20 cases.", "Between the atoms, a larger slab moved those differences in rev-vdW-DF2 by a mean 0.08 eV (4% of their mean size) and at most 0.37 eV, in 9 cases, and the formation energies by a mean 0.05 eV (4% of their mean size) and at most 0.20 eV, in 9 cases.", "With three times the starts, on the same potential, 1 of 119 states and 1 of 15 tops were new or over 0.05 eV lower."], "states": {"on the face": {"formation_energy_eV": {"from": "NH3 less 3/2 H2, in the gas", "rev-vdW-DF2": -0.1, "RPBE": 0.27, "BEEF-vdW": 0.13, "r²SCAN+rVV10": -0.01, "range": "0.37 eV, 290% of their mean size", "signs": "differ"}, "in_rev-vdW-DF2": {"depth_Å": -1.36, "height_over_the_clean_face's_outermost_atoms_Å": 1.07, "nearest_neighbours_Å": {"Ru": [1.86, 1.86], "Al": [2.02]}, "bader_charge_e": -1.08, "largest_move_of_a_film_atom_Å": 0.17, "strain_energy_of_the_film_without_its_guests_on_the_structures_mesh_eV": 0.19, "wavenumbers_cm-1": "298 537 584"}}, "shallow": {"formation_energy_eV": {"from": "NH3 less 3/2 H2, in the gas", "rev-vdW-DF2": 1.08, "RPBE": 1.76, "BEEF-vdW": 1.5, "r²SCAN+rVV10": 1.32, "range": "0.68 eV, 48% of their mean size", "signs": "agree"}, "energy_over_that_on_the_face_eV": {"rev-vdW-DF2": 1.18, "RPBE": 1.49, "BEEF-vdW": 1.38, "r²SCAN+rVV10": 1.33, "range": "0.31 eV, 23% of their mean size", "signs": "agree"}, "in_rev-vdW-DF2": {"depth_Å": 0.71, "height_over_the_clean_face's_outermost_atoms_Å": -0.88, "nearest_neighbours_Å": {"Al": [1.89, 1.91], "Ru": [2.08, 2.09, 2.12, 2.14]}, "bader_charge_e": -1.63, "largest_move_of_a_film_atom_Å": 0.6, "strain_energy_of_the_film_without_its_guests_on_the_structures_mesh_eV": 0.84, "wavenumbers_cm-1": "400 457 616"}}, "deep": {"formation_energy_eV": {"from": "NH3 less 3/2 H2, in the gas", "rev-vdW-DF2": 1.16, "RPBE": 1.78, "BEEF-vdW": 1.5, "r²SCAN+rVV10": 1.28, "range": "0.62 eV, 43% of their mean size", "signs": "agree"}, "energy_over_that_on_the_face_eV": {"rev-vdW-DF2": 1.26, "RPBE": 1.5, "BEEF-vdW": 1.37, "r²SCAN+rVV10": 1.29, "range": "0.24 eV, 18% of their mean size", "signs": "agree"}, "in_rev-vdW-DF2": {"depth_Å": 2.93, "height_over_the_clean_face's_outermost_atoms_Å": -3.11, "nearest_neighbours_Å": {"Al": [1.84, 1.85], "Ru": [2.1, 2.11, 2.11, 2.12]}, "bader_charge_e": -1.63, "largest_move_of_a_film_atom_Å": 0.43, "strain_energy_of_the_film_without_its_guests_on_the_structures_mesh_eV": 0.94, "wavenumbers_cm-1": "488 491 708"}}}, "barriers": {"rates": "By transition-state theory for one atom, at kT/h over the highest in free energy of the top and the two states, with no tunnelling or count of equivalent paths. Only that atom vibrates, harmonically and as in rev-vdW-DF2, with modes under 50 cm⁻¹ raised to that. At a top it has the two modes across its own motion.", "°C": [200, 300, 400], "from the face to the shallow state": {"route": "PET-MAD's route has 1 saddle.", "inward": {"barrier_eV": {"rev-vdW-DF2": 1.44, "RPBE": 1.63, "BEEF-vdW": 1.59, "r²SCAN+rVV10": 1.67, "range": "0.23 eV, 15% of their mean size"}, "rev-vdW-DF2_zero_point_change_to_the_top_eV": -0.01, "rev-vdW-DF2_prefactor_at_300_°C_per_s": "6.2e+12", "log10_rate_constant_per_s": {"rev-vdW-DF2": [-2.5, 0.2, 2.1], "RPBE": [-4.4, -1.4, 0.7], "BEEF-vdW": [-4.1, -1.1, 1.0], "r²SCAN+rVV10": [-4.8, -1.8, 0.4], "range": [2.3, 2.0, 1.7]}}, "outward": {"barrier_eV": {"rev-vdW-DF2": 0.27, "RPBE": 0.14, "BEEF-vdW": 0.22, "r²SCAN+rVV10": 0.34, "range": "0.20 eV, 82% of their mean size"}, "rev-vdW-DF2_zero_point_change_to_the_top_eV": -0.02, "rev-vdW-DF2_prefactor_at_300_°C_per_s": "7.1e+12", "log10_rate_constant_per_s": {"rev-vdW-DF2": [10.1, 10.6, 11.0], "RPBE": [11.5, 11.8, 12.0], "BEEF-vdW": [10.7, 11.1, 11.4], "r²SCAN+rVV10": [9.4, 10.0, 10.4], "range": [2.1, 1.8, 1.6]}}, "top_in_rev-vdW-DF2": {"depth_Å": -0.38, "height_over_the_clean_face's_outermost_atoms_Å": 0.08, "nearest_neighbours_Å": {"Al": [1.82], "Ru": [1.86, 1.97]}, "bader_charge_e": -1.31, "largest_move_of_a_film_atom_Å": 0.84, "strain_energy_of_the_film_without_its_guests_on_the_structures_mesh_eV": 1.54, "wavenumbers_cm-1": "442 781", "it_and_its_neighbours_Å": "N 0.00 0.00 0.08; Al -1.76 -0.16 0.49; Ru 1.71 -0.70 -0.11; Ru 0.32 1.94 -0.08"}, "minima_on_its_two_sides_in_rev-vdW-DF2": {"outer": {"is": "on the face", "depth_Å": -1.35, "eV_against_the_top_on_the_structures_mesh": -1.45}, "inner": {"is": "shallow", "depth_Å": 0.71, "eV_against_the_top_on_the_structures_mesh": -0.3}}}, "from the shallow state to the deep state": {"route": "PET-MAD's route has 2 saddles, of which DFT tried the highest 2. DFT tried the tops of 3 routes.", "inward": {"rev-vdW-DF2_zero_point_change_to_the_top_eV": -0.03, "rev-vdW-DF2_prefactor_at_300_°C_per_s": "8.9e+12"}, "outward": {"rev-vdW-DF2_zero_point_change_to_the_top_eV": -0.04, "rev-vdW-DF2_prefactor_at_300_°C_per_s": "1.1e+13"}}}, "run_times": ["rev-vdW-DF2 single points on a crystal at several volumes in VASP (2 atoms): 379 s on 16 vCPUs (AMD EPYC).", "RPBE single points on a crystal at several volumes in VASP (2 atoms): 29 s on 16 vCPUs (AMD EPYC).", "BEEF-vdW single points on a crystal at several volumes in VASP (2 atoms): 378 s on 16 vCPUs (AMD EPYC).", "r²SCAN+rVV10 single points on a crystal at several volumes in VASP (2 atoms): 96 s on 16 vCPUs (AMD EPYC).", "a search with the learned potential PET-MAD, 6 runs (72 to 73 atoms): 13 to 1,117 s each on 16 vCPUs (AMD EPYC, Intel Xeon).", "rev-vdW-DF2 relaxation of a slab in VASP, with the learned potential PET-MAD choosing the steps, 11 runs (72 to 73 atoms): 670 to 2,121 s each on 16 vCPUs (AMD EPYC, Intel Xeon).", "rev-vdW-DF2 single point on a slab in VASP, with Bader's charges by critic2, 6 runs (72 to 73 atoms): 635 to 1,032 s each on 16 vCPUs (AMD EPYC, Intel Xeon).", "RPBE, BEEF-vdW and r²SCAN+rVV10 single points on a slab in VASP, 6 runs (72 to 73 atoms): 2,503 to 5,163 s each on 16 vCPUs (AMD EPYC, Intel Xeon).", "rev-vdW-DF2 test for spin in VASP (72 atoms): 2,730 s on 16 vCPUs (Intel Xeon).", "rev-vdW-DF2 test for spin, force constants of a guest, and single point without it in VASP, 5 runs (73 atoms): 3,076 to 7,370 s each on 16 vCPUs (AMD EPYC, Intel Xeon).", "rev-vdW-DF2 search for a saddle in VASP, with the learned potential PET-MAD choosing the steps, 5 runs (73 atoms): 2,042 to 3,054 s each on 16 vCPUs (AMD EPYC, Intel Xeon).", "rev-vdW-DF2 relaxations from a saddle's two sides in VASP, with the learned potential PET-MAD choosing the steps, 3 runs (73 atoms): 3,688 to 7,114 s each on 16 vCPUs (AMD EPYC).", "rev-vdW-DF2 band between two minima in VASP, with the learned potential PET-MAD choosing the steps, 3 runs (73 atoms): 1,704 to 11,193 s each on 32 vCPUs (AMD EPYC, Intel Xeon).", "rev-vdW-DF2 relaxation of a molecule, and its single points in four functionals, in VASP, 2 runs (2 to 4 atoms): 132 to 197 s each on 16 vCPUs (AMD EPYC, Intel Xeon)."]}